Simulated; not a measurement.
{"formula": "CoNi6Pt", "space_group": "P-6m2", "property": "relaxed structure and formation energy", "method": {"name": "r²SCAN", "program": "dft", "known_error": "On magnetic metals in our tests, it missed measured formation enthalpies by 0.08 eV per atom and volumes by 2% on average. Its competing phases and elements may have used any of our builds. Put on one zero, their energies agreed within 0.13 meV per atom in nine of ten, but about one magnetic run in fifty ended in another state."}, "notes": ["A learned potential took the relaxation's first steps, and DFT finished it. No distortion of lower symmetry was looked for, except any that an order of spins or orbitals brings, so the crystal may be unstable against one.", "The values with spin–orbit coupling rest on a further run, with no atom moved and the spins started along c. All the others leave it out.", "The hull is built from a list of measured and predicted phases of these elements, in the same method. Most of those were relaxed by a learned potential and then loosely by DFT, which in a few left the potential's cell as it was.", "In our tests the cohesive energies of 22 transition metals missed by 0.4 eV per atom on average, and a compound carries its elements' errors in proportion.", "The states at the Fermi level are averaged over about 0.1 eV.", "A label such as Ni1 counts that element's sites, in the structure's order.", "The formation energy is relative to ferromagnetic fcc Co (lower in r²SCAN than its usual form), ferromagnetic fcc Ni and fcc Pt.", "Our list of phases has no other structure of this formula, so none was compared.", "r²SCAN puts the magnetic metals Cr, Fe and Co too low in energy beside many of their compounds, so one that has been made can seem unstable, most of all where that element is among its competing phases. In our tests, the formation energies of CoSb, Co₂P, Zr₂Co, HfCo₂, FeGe, FeSi and Cr₃Si lay about 0.1 to 0.2 eV per atom above measured ones, but those of Pt's alloys with Cr or Fe (CrPt₃, FePt, FePt₃ and Fe₃Pt) lay about as far below.", "r²SCAN can give a metal moments that are too large, or that the real one lacks, and can choose the wrong order."], "structure": {"cell": {"a": 5.034, "c": 4.109}, "sites": [["Co", "1a", 0, 0, 0], ["Ni", "3j", 0.5042, 0.4958, 0], ["Ni", "3k", 0.8342, 0.1658, 0.5], ["Pt", "1d", "1/3", "2/3", 0.5]], "relaxed_in": "r²SCAN", "before_relaxation": {"source": "a calculated one from the Alexandria database", "space_group": "P-6m2", "cell": {"a": 5.097, "c": 4.144}, "sites": [["Co", "1a", 0, 0, 0], ["Ni", "3j", 0.5046, 0.4954, 0], ["Ni", "3k", 0.8342, 0.1658, 0.5], ["Pt", "1d", "1/3", "2/3", 0.5]]}}, "values": {"formation_energy_eV_per_atom": 0.011, "energy_above_hull_meV_per_atom": 63, "cohesive_energy_eV_per_atom": 4.78, "band_gap_eV": 0.0, "states_at_fermi_level_per_eV_per_atom": 1.49, "unenhanced_sommerfeld_coefficient_mJ_per_K2_per_mol_of_atoms": 3.52, "density_g_per_cm3": 11.16, "volume_Å3_per_atom": 11.27, "magnetic_order": "ferromagnetic", "kind_of_order_is_decided_in_this_method": true, "net_moment_μB_per_formula_unit": 6.8, "formation_energy_with_spin_orbit_eV_per_atom": 0.009, "band_gap_with_spin_orbit_eV": 0.0, "states_at_fermi_level_with_spin_orbit_per_eV_per_atom": 1.5, "dimensions_of_bonding": 3, "is_polar": false, "nearest_neighbours_Å": {"Ni–Ni": 2.45, "Co–Ni": 2.51, "Ni–Pt": 2.52}, "neighbours": {"Co": "12 Ni (6 at 2.51 and 6 at 2.52 Å) [anticuboctahedron]", "Ni1": "8 Ni (2 at 2.45, 4 at 2.51 and 2 at 2.58 Å), 2 Co at 2.52 Å and 2 Pt at 2.54 Å [anticuboctahedron]", "Ni2": "8 Ni (2 at 2.50, 4 at 2.51 and 2 at 2.53 Å), 2 Co at 2.51 Å and 2 Pt at 2.52 Å [anticuboctahedron]", "Pt": "12 Ni (6 at 2.52 and 6 at 2.54 Å) [anticuboctahedron]"}, "shortest_distances_of_other_pairs_Å": {"Co–Pt": 3.56}, "lowest_mixture_of_other_formulas": [{"formula": "CoNi8", "space_group": "I4/mmm", "share_of_atoms": 0.5, "formation_energy_eV_per_atom": -0.007, "structure_is_from": "Alexandria"}, {"formula": "Ni3Pt", "space_group": "Pm-3m", "share_of_atoms": 0.361, "formation_energy_eV_per_atom": -0.09, "structure_is_from": "the Materials Project"}, {"formula": "Co2NiPt", "space_group": "Cmcm", "share_of_atoms": 0.139, "formation_energy_eV_per_atom": -0.117, "structure_is_from": "our own calculations"}], "energy_above_that_mixture_meV_per_atom": 63}, "run_times": {"relaxation_and_ground_state": ["The learned potential PET-OMat, first guess at the structure, which DFT may not use (8 atoms): 9 s on 4 vCPUs (AMD EPYC).", "r²SCAN single point, 12 runs (8 atoms): from 12 s (441 k-points, light settings) to 85 s (1,200 k-points, spin-polarised) on 4 vCPUs (Intel Xeon), summing to 5.9 min.", "r²SCAN single point, 8 runs (16 atoms, spin-polarised): from 12 s (245 k-points, light settings) to 2.5 min (240 k-points, light settings) on 16 vCPUs (Intel Xeon), summing to 6.5 min.", "r²SCAN relaxation, 4 runs (spin-polarised): from 16 s (8 atoms, 576 k-points, 4 steps) to 64 s (16 atoms, 210 k-points, 6 steps) on 16 vCPUs (Intel Xeon), summing to 3.0 min.", "r²SCAN single point with band energies (8 atoms, 1,200 k-points, bands at 209 k-points, spin-polarised): 48 s on 16 vCPUs (Intel Xeon).", "r²SCAN single point with density of states (8 atoms, 252 k-points, 2,016-point k-mesh for the density of states, spin-polarised): 60 s on 4 vCPUs (Intel Xeon).", "r²SCAN+SOC single point with density of states (8 atoms, 252 k-points, 2,016-point k-mesh for the density of states): 69 s on 16 vCPUs (Intel Xeon).", "Together these used 3.5 vCPU-hours."]}}